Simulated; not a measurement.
{"formula": "La4InN", "space_group": "Cmcm", "property": "Bader charges", "method": {"name": "r²SCAN, with Bader's analysis of the density", "program": "our DFT code", "known_error": "In our tests on over 100 crystals, our DFT code's and VASP's mean charges of an element differed by 0.01 e in the median, and by about 0.3 e at most, in perchlorates, where our DFT code's match a calculation with all the electrons."}, "notes": ["Sites are numbered by element in the order of the structure's list, and are given only where an element's atoms differ by 0.05 e or more.", "A Bader charge is not an oxidation state: in a salt it's usually smaller, and in an alloy it also counts how the atoms share the space.", "Our own script averages the atoms' charges, and gives any maximum of the density on a bond between two like atoms of a non-metal or metalloid to those atoms.", "Electrons between the atoms, as in an electride, count as an atom's unless the density has a maximum there."], "structure": {"cell": {"a": 5.153, "b": 18.955, "c": 7.142}, "sites": [["La", "4a", 0, 0, 0], ["La", "4c", 0, 0.4068, 0.25], ["La", "8f", 0, 0.1861, 0.0074], ["In", "4c", 0, 0.6006, 0.25], ["N", "4c", 0, 0.9003, 0.25]], "relaxed_in": "r²SCAN", "starting_structure": "a calculated one from the Alexandria database"}, "values": {"mean_charges_e": {"La": 0.91, "In": -1.81, "N": -1.84}, "charges_of_unlike_sites_e": {"La1": 1.14, "La2": 0.96, "La3": 0.78}, "mean_basin_volumes_Å3": {"La": 29.1, "In": 43.3, "N": 14.7}}, "ground_state": {"method": "r²SCAN", "program": "our DFT code", "energy_above_hull_meV_per_atom": 93, "magnetic_order": "none"}, "run_times": {"this_property": ["Our DFT code, r²SCAN single point with Bader charges (12 atoms, 288 k-points): 21 s on 16 vCPUs (Intel Xeon)."]}}